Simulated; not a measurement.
{"formula": "RbNa2TmF6", "space_group": "R3", "property": "point defect", "of": {"defect": "Ba on Rb's site"}, "method": {"name": "DD-RSH-CAM supercell at one k-point, with the atoms held where r²SCAN left them after a search in PBEsol, and corrected for its size", "program": "VASP 6.6.1, with our DFT code for the band gap and the permittivities, and pydefect 0.10.1 for the correction", "known_error": "Seventeen donors' levels were 0.19 eV from measured ones on average, but the six deeper than 0.1 eV were 0.4 off and the worst 1.7."}, "notes": ["Charges from +1 to −1 were calculated, in a supercell of 60 atoms whose images lie 10.5 Å apart. There, at one mean-value k-point, away from Γ, VASP relaxed twelve defect structures with PBEsol, and then, with r²SCAN, the best at each charge that the defect held. A relaxation stops, often at its first step in the second functional, once it is predicted to gain under 4 meV more in the first or 8 meV in the second, and that gain is counted. One that runs out of steps may have up to 50 meV left. The size correction (after Kumagai and Oba) uses a static permittivity of 4.9 to 5.9 by axis.", "Only the nearest neighbours are listed, so longer bonds may be left out.", "The remaining notes are on the crystal's structure and ground state.", "Tm is calculated as trivalent, with its 4f electrons held in the core, so their moment and levels are left out. Its PAW file is pslibrary's, regenerated with an added f projector that was set by agreement with VASP.", "Tm's empty 4f level may really lie below the conduction band, and narrow the gap.", "The gap in r²SCAN is usually too narrow, unless a real 4f level lies inside it."], "caution": "Some of these results are doubtful; see the notes after them.", "values": {"host_band_gap_eV": 13.15, "stable_charges": [1, 0, -1], "further_charges_may_be_stable": true, "transition_levels": [{"charges": "+1/0", "above_valence_band_eV": 11.64, "below_conduction_band_eV": 1.51}, {"charges": "0/-1", "above_valence_band_eV": 11.79, "below_conduction_band_eV": 1.36}]}, "structure": {"cell": {"a": 5.939, "c": 15.835}, "sites": [["Rb", "3a", 0, 0, 0], ["Na", "3a", 0, 0, 0.2176], ["Na", "3a", 0, 0, 0.7309], ["Tm", "3a", 0, 0, 0.5267], ["F", "9b", 0.0112, 0.3436, 0.1335], ["F", "9b", 0.1182, 0.7482, 0.2845]], "relaxed_in": "r²SCAN", "starting_structure": "a calculated one from the Alexandria database"}, "ground_state": {"method": "r²SCAN", "program": "our DFT code", "energy_above_hull_meV_per_atom": 58, "magnetic_order_without_4f_moments": "none"}, "notes_on_the_results": {"notes": ["VASP then ran DD-RSH-CAM on four of the defect's structures and on the perfect cell, with the atoms held. Those are the states that were stable in r²SCAN or might become so, and the hybrid hasn't tested any other charge. The valence-band top is the perfect cell's highest level, moved by r²SCAN's step from its k-point to the true top, and the gap of 13.2 eV is DD-RSH-CAM's by our DFT code. The 4f electrons of Tm are held in the core, so any band edge, level or trapping that they would bring is left out. DD-RSH-CAM's share of exact exchange falls from 100% at short range to 51% at long range, which is the inverse of the crystal's electronic permittivity, and is half way between at 0.3 Å.", "As the Fermi level rises through the gap, the defect's charge goes from +1 to 0, then −1. (+1/0) lies 11.64 eV above the valence-band top and 1.51 eV below the conduction-band bottom. (0/−1) lies 11.79 eV above the valence-band top and 1.36 eV below the conduction-band bottom.", "Counting from the valence-band top, the study from r²SCAN's energies, in HSE06's gap of 8.5 eV, has (+1/0) at 7.29 eV. That puts (+1/0) 1.24 eV below HSE06's conduction-band bottom. That study's energy at a charge of 0 isn't plain r²SCAN's, whose self-interaction tends to spread a carrier. The trapped electron's energy is taken from its orbital, as calculated in the same structure without that carrier.", "At a charge of +1, it has 6 F at 2.58 to 2.75 Å, where Rb had 6 F at 2.69 to 2.92 Å. At a charge of 0, with one unpaired electron and 59% of the atoms' spin on one Tm and one Ba, it has 8 F at 2.62 to 3.19 Å, where Rb had 6 F at 2.69 to 2.92 Å, and one F atom has moved 1.0 Å away from the defect's site. At a charge of −1, it has 8 F at 2.66 to 3.13 Å, where Rb had 6 F at 2.69 to 2.92 Å, and 2 F atoms have moved 1.0 to 1.2 Å away from the defect's site.", "With self-interaction taken out, the study in r²SCAN traps an electron 1.24 eV from the conduction-band bottom, at a charge of 0. Methods can differ by half an eV or more on such a carrier, even on one structure.", "No starting structure put a second electron into the first one's distortion, so a state with two may lie lower than any here, which would deepen its level or add one.", "The charge 0 is stable by only 0.07 eV, which is within this method's error, so it may not be stable at all. In our tests on seven alkali halides, DD-RSH-CAM's gap was within 0.45 eV of the measured one in five, and 0.8 and 1.3 eV too wide in the two fluorides. So this gap may be too wide, and levels may lie nearer one edge or both than is given."]}, "run_times": {"this_property": ["Our DFT code, r²SCAN DFPT permittivity and Born charges with their ground state (10 atoms, 4×4×4 k-mesh): 43 s on 16 vCPUs (Intel Xeon).", "Our DFT code, RPA@r²SCAN dielectric matrix at one q-point with its ground state (10 atoms, 4 k-points, 673 empty bands, 150 eV screening cutoff): 9 s on 16 vCPUs (Intel Xeon).", "Our DFT code, DD-RSH-CAM single point (10 atoms, 50 k-points): 42 s on 16 vCPUs (Intel Xeon).", "Our DFT code, DD-RSH-CAM's screened stand-in single point with band energies (10 atoms, 50 k-points, bands at 1 k-point): 41 s on 16 vCPUs (Intel Xeon).", "Our DFT code, r²SCAN single point (10 atoms, 4×4×4 k-mesh): 9 s on 4 vCPUs (Intel Xeon).", "Our DFT code, HSE06 single point with band energies (10 atoms, 50 k-points, bands at 1 k-point): 34 s on 16 vCPUs (Intel Xeon).", "Our DFT code, r²SCAN single point with band energies (10 atoms, 5×5×5 k-mesh, bands at 4 k-points): 14 s on 4 vCPUs (Intel Xeon).", "Our DFT code, r²SCAN DFPT Γ-point phonons, permittivity and Born charges with their ground state (10 atoms, 4×4×4 k-mesh): 2.7 min on 16 vCPUs (Intel Xeon).", "pydefect, finite-size charge corrections, 20 runs: 2 to 3 s each on 4 vCPUs, summing to 42 s.", "Its runs, timed or not, include those on the perfect crystal, and the semilocal search for the defect's structures."]}}